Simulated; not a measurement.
{"formula": "AgAlCl4", "space_group": "I-4", "property": "band gap", "method": {"name": "HSE06, without phonons or spin–orbit coupling, but for the values that name the coupling", "program": "dft"}, "notes": ["Coordinates of k are in the reciprocal axes of the conventional cell."], "structure": {"cell": {"a": 5.56, "c": 10.304}, "sites": [["Ag", "2a", 0, 0, 0], ["Al", "2c", 0, 0.5, 0.25], ["Cl", "8g", 0.1994, 0.2487, 0.3664]], "relaxed_in": "r²SCAN+rVV10", "starting_structure": "a calculated one, made by putting other elements into a structure from the Materials Project or the Crystallography Open Database and relaxing it with the learned potential PET-OMat"}, "values": {"band_gap_eV": 5.17, "gap_type": "indirect", "valence_top_at": "zone-boundary point k = (0.5, 0.5, 0)", "conduction_bottom_at": "Γ", "least_direct_gap_eV": 5.32, "least_direct_gap_at": "Γ", "band_gap_with_spin_orbit_eV": 5.11}, "ground_state": {"method": "r²SCAN+rVV10", "program": "dft", "energy_above_hull_meV_per_atom": 14, "band_gap_eV": 4.1, "magnetic_order": "none"}, "notes_on_the_results": {"notes": ["The gap with spin–orbit coupling is HSE06's, less the 0.06 eV that the coupling takes from the gap in r²SCAN on this structure.", "The remaining notes are on the crystal's structure and ground state.", "The crystal lies 14 meV per atom above another structure of this formula, one from our own calculations in space group P2_1/c."], "on_the_method": {"known_error": "In our tests on ten ionic halides to which it gave 4 to 6 eV, HSE06 was 1.1 to 2.6 eV narrower than the measured band gap."}}, "run_times": {"this_property": ["HSE06 single point with band energies (6 atoms, 32 k-points, bands at 2 k-points): 7 s on 16 vCPUs (AMD EPYC 9R45).", "r²SCAN single point, 2 runs (6 atoms): 9 s (4×4×4 k-mesh) and 24 s (245 k-points) on 4 vCPUs (Intel Xeon).", "r²SCAN single point with band energies, 2 runs (6 atoms, 4×4×4 k-mesh): 4 s (bands at 8 k-points) and 6 s (bands at 81 k-points) on 4 vCPUs (AMD EPYC).", "r²SCAN+SOC single point with band energies (6 atoms, 4×4×4 k-mesh, with a search for the band edges over many further k-points): 12 s on 16 vCPUs (Intel Xeon).", "Together these used 7.9 vCPU-minutes.", "Of these, the runs added for a study of the band edges with spin–orbit coupling (methods run: r²SCAN, r²SCAN+SOC) used 6.1 vCPU-minutes.", "A calculation may also rest on runs that weren't added for it."]}}